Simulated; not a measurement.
{"formula": "Na2HPO3·5H2O", "space_group": "Pmn2_1", "property": "effective masses", "method": {"name": "r²SCAN+rVV10 without spin–orbit coupling or phonons, as the bare bands' conductivity masses, averaged over each edge's carriers at 300 K", "program": "The DFT code and BoltzTraP2 26.3.1", "known_error": "We have no test on bands as narrow as its holes', whose masses depend strongly on the functional, and whose real carriers often hop as small polarons, while in our tests the electrons' masses of 12 semiconductors were 8% off HSE06's."}, "notes": ["The layers lie in the ac plane.", "A carrier's mass is the harmonic mean over directions.", "The distance to the next band is the least at one k-point, among the states within 0.1 eV of the edge.", "A density-of-states mass gives the effective density of states at 300 K, and can lie under the conductivity mass where a band isn't parabolic.", "Values are capped at 50 mₑ. A heavier mass is only rough, and the interpolation's noise can make it far too light.", "Coordinates of k are in the reciprocal axes of the conventional cell.", "The remaining notes are on the crystal's structure and ground state.", "The gap in r²SCAN+rVV10 is typically 20 to 30% too narrow, by our tests."], "structure": {"cell": {"a": 7.061, "b": 6.401, "c": 8.981}, "sites": [["Na", "2a", 0, 0.0076, 0], ["Na", "2a", 0, 0.963, 0.424], ["H", "2a", 0, 0.3972, 0.4972], ["H", "4b", 0.1113, 0.6841, 0.1935], ["H", "4b", 0.1673, 0.9453, 0.7569], ["H", "4b", 0.2169, 0.3454, 0.8977], ["H", "4b", 0.208, 0.7137, 0.7969], ["H", "4b", 0.2517, 0.3651, 0.0683], ["P", "2a", 0, 0.3527, 0.6512], ["O", "2a", 0, 0.1162, 0.6669], ["O", "2a", 0, 0.776, 0.192], ["O", "4b", 0.1796, 0.4557, 0.7141], ["O", "4b", 0.2304, 0.8565, 0.8307], ["O", "4b", 0.2371, 0.2631, 0.9882]], "relaxed_in": "r²SCAN+rVV10", "starting_structure": "a measured one from the Crystallography Open Database"}, "values": {"electron_mass_mₑ": 0.81, "electron_masses_by_direction_mₑ": {"along a": 0.71, "along b": 0.72, "along c": 1.1}, "electron_mass_within_layers_mₑ": 0.86, "electron_density_of_states_mass_mₑ": 0.81, "effective_density_of_conduction_states_at_300_K_per_cm3": 1.8e+19, "conduction_bottom_at": "Γ", "distance_to_the_next_conduction_band_eV": 0.73, "hole_mass_mₑ": 36, "hole_masses_by_direction_mₑ": {"along a": 23, "along b": 27, "along c": "over 50"}, "hole_mass_within_layers_mₑ": 43, "hole_density_of_states_mass_mₑ": 19, "effective_density_of_valence_states_at_300_K_per_cm3": 2e+21, "valence_top_at": "zone-boundary point k = (0, 0.5, 0)", "distance_to_the_next_valence_band_eV": 0.0}, "ground_state": {"method": "r²SCAN+rVV10", "program": "dft", "energy_above_hull_meV_per_atom": 10, "magnetic_order": "none"}, "notes_on_the_results": {"notes": ["Holes, whose edge lies at the zone-boundary point k = (0, 0.5, 0): 23.2 mₑ along a, 27.2 along b and 260 along c, with a harmonic mean of 35.8. Within the layers the mass runs from 23.2 mₑ along a to 260 along c, with a harmonic mean of 42.7, or 31.7 with the heavier counted as 50. Their density-of-states mass, with all bands and valleys, is 18.7 mₑ. At the edge's own wavevector, the next band lies 0.01 eV lower. Among the states within 0.1 eV of the edge, that vertical distance falls to zero.", "The remaining notes are on the crystal's structure and ground state.", "Its volume ends 5% smaller than in the measured structure from which it began. The calculation leaves out thermal and zero-point expansion."]}, "run_times": {"this_property": ["r²SCAN+rVV10 single point with band energies, 5 runs (44 atoms, 24 k-points): from 16 s (bands at 36 k-points) to 56 s (bands at 320 k-points) on 16 vCPUs (AMD EPYC), summing to 2.9 min.", "BoltzTraP2, band interpolation and Boltzmann transport (44 atoms, 6 bands, 187 irreducible k-points): 4 s on 4 vCPUs (AMD EPYC).", "Together these used 47 vCPU-minutes."]}}